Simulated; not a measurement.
{"formula": "LaCuAs2", "space_group": "I4/mmm", "property": "orbital make-up of the electronic states", "method": {"name": "r²SCAN, with Löwdin's projections of the states", "program": "our DFT code", "known_error": "In our tests on 61 crystals, our DFT code and VASP agreed within 0.05 eV on a centre and 1 point on a share nine times in ten, but another choice of orbitals often changes a share by 10 to 60% of itself, and typically moves a centre by 0.1 eV, or by 0.3 for an early metal's d and 0.7 for a metal's p."}, "notes": ["Our DFT code projects the states on free atoms' orbitals, made orthogonal by Löwdin's method, and our own script averages over energy, so counts and shares are approximate.", "A shell's centre is the mean energy of the middle 80% of its filled states, over all its element's atoms, and its marks are the means around their 10% and 90% points. Its count includes its share of the bonds, so a formally empty shell has one too.", "Energies are from the Fermi level, and states are counted down to −12 eV, or −17 for La 5d, As 4s and As 4p. A shell may have gaps between its marks, so its centre is a mean and needn't be a level. Weight in a distant band can pull a mark far out, and the centre too.", "Densities of states are of both spins, and are converged to about 5%, except beside narrow peaks and in dips. Those at the Fermi level are averaged over about 0.1 eV, so beside a steep edge they take in its tail.", "The rest of the states lies in shells that aren't named, such as most elements' outer s, or in no orbital, as between the atoms. Most metals' empty p shells aren't projected on, so their neighbours' counts and shares take in part of that weight.", "The d shell of La is wide enough to take in part of the neighbours' states, so its weight in the filled states and at the Fermi level can be too high.", "The f shell of La is empty in the free atom, so its count is mixed in from other states, and its weight in the filled states and at the Fermi level depends much on the projection."], "values": {"filled_shells": {"La 5d": {"electrons_per_atom": 2.1, "centre_eV": null, "lower_mark_eV": null, "upper_mark_eV": -0.7}, "La 4f": {"electrons_per_atom": 0.2, "centre_eV": -1.62, "lower_mark_eV": -5.5, "upper_mark_eV": -0.3}, "Cu 3d": {"electrons_per_atom": 9.7, "centre_eV": -2.84, "lower_mark_eV": -4.0, "upper_mark_eV": -1.5}, "As 4s": {"electrons_per_atom": 1.6, "centre_eV": -10.7, "lower_mark_eV": -12.0, "upper_mark_eV": -6.4}, "As 4p": {"electrons_per_atom": 3.7, "centre_eV": -2.84, "lower_mark_eV": -5.6, "upper_mark_eV": -0.7}}, "states_at_the_fermi_level_per_eV_per_atom": 0.22, "mean_states_per_eV_per_atom_in_ranges_from_the_fermi_level": {"−1.5 to 0 eV": 0.67, "−0.3 to 0 eV": 0.27, "0 to 0.3 eV": 0.19, "0 to 1.5 eV": 0.16}, "shares_at_the_fermi_level_percent": {"As 4p": 58, "La 5d": 16, "Cu 3d": 13, "La 4f": 7, "As 4s": 3, "the rest": 3}, "states_at_the_fermi_level_per_eV_per_atom_of_its_element": {"La 5d": 0.14, "La 4f": 0.059, "Cu 3d": 0.12, "As 4s": 0.015, "As 4p": 0.26}}, "structure": {"cell": {"a": 4.015, "c": 20.692}, "sites": [["La", "4e", 0, 0, 0.1185], ["Cu", "4d", 0, 0.5, 0.25], ["As", "4c", 0, 0.5, 0], ["As", "4e", 0, 0, 0.321]], "relaxed_in": "r²SCAN", "starting_structure": "a calculated one from the Alexandria database"}, "ground_state": {"method": "r²SCAN", "program": "our DFT code", "energy_above_hull_meV_per_atom": 7, "magnetic_order": "none"}, "notes_on_the_results": {"notes": ["Part of La 5d lies far down, among the s bands, which pull its lower mark down to −9.8 eV, and can pull its centre too, which comes out at −3.04 eV, so neither is given as a value.", "Within 1.5 eV of the Fermi level the density of states, per eV and atom and averaged over about 0.1 eV, is highest (1.13) at −1.35 eV. It stays above half of that from −1.98 to −1.02 eV, which reaches beyond those 1.5 eV. Within 1.5 eV of the Fermi level it is lowest (0.12) at +0.60 eV.", "The remaining notes are on the crystal's structure and ground state.", "The crystal lies 7 meV per atom above another structure of this formula, one built by analogy in space group Fmm2."]}, "run_times": {"this_property": ["Our DFT code, r²SCAN single point with density of states (8 atoms, 9×9×9 k-mesh, 17×17×17 k-mesh for the density of states): 19 s on 16 vCPUs (AMD EPYC)."]}}